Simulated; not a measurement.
{"formula": "Bi12GeO20", "space_group": "I23", "property": "thermal expansion", "method": {"name": "the quasi-harmonic approximation to first order (Grüneisen's relation), by finite displacements in r²SCAN", "program": "The DFT code for the forces and stresses, with our own scripts for the phonons and their sums", "known_error": "In our test of r²SCAN on 31 insulators without moments, mostly simple and all bonded in three dimensions, the mean coefficient near 300 K was typically 9% from the measured one, and nine in ten were within 20%."}, "notes": ["The phonons are frozen waves at one special wavevector, in a supercell of 66 atoms, with the crystal pulled and pushed by up to 0.8%.", "The modes and the stiffness are kept as at 0 K, so above 300 K a real crystal's coefficient usually rises further than these do.", "In our test, a finer set of wavevectors typically moved the Grüneisen parameter of a group of modes by under 0.1, but by up to 0.4, and its mean frequency by up to 6%.", "The listed modes are at the volume of 0 K, and their Grüneisen parameters are for pressure from all sides. A single mode's is less sure than a group's, above all at a low frequency.", "Left out are defects, melting and other changes of phase, and any anharmonicity beyond the modes' shift with strain.", "A mean coefficient is over the directions, and at one temperature unless a range is named. The bulk moduli are Reuss's bound. Those at 0 and 300 K are the static lattice's at those temperatures' volumes, so they have only the softening that comes from swelling. The modes are grouped by frequency, and their Grüneisen parameters are weighted by heat capacity. Those, the thermal pressures and any compliances are at the volume of 0 K with zero-point motion, and the mean coefficient is the thermal pressure over three times the modulus there.", "The vibrations are calculated without spin–orbit coupling, which can shift them with such heavy atoms.", "The remaining notes are on the crystal's structure and ground state.", "With spin–orbit coupling a gap in r²SCAN is usually too narrow, so it needn't be nearer the real one than the gap without."], "caution": "Some of these results are doubtful; see the notes after them.", "values": {"mean_linear_expansion_at_300_K_1e-6_per_K": 16.0, "mean_linear_expansion_by_temperature_1e-6_per_K": {"100 K": 12.0, "200 K": 14.9, "300 K": 16.0, "400 K": 16.5, "500 K": 16.7, "700 K": 17.0, "1000 K": 17.1, "1300 K": null}, "mean_linear_expansion_from_300_to_1000_K_1e-6_per_K": 16.8, "fully_quasi_harmonic_expansion_at_300_K_1e-6_per_K": null, "mean_gruneisen_parameter_at_300_K": 1.36, "mean_frequency_by_third_of_the_modes_cm-1": {"lowest": 79, "middle": 224, "highest": 507}, "gruneisen_parameter_by_third_of_the_modes": {"lowest": 2.1, "middle": 1.1, "highest": 0.5}, "part_of_mean_expansion_by_third_of_the_modes_1e-6_per_K": {"lowest": 9.8, "middle": 4.6, "highest": 1.5}, "thermal_pressure_at_300_K_MPa_per_K": 2.9, "zero_point_swelling_percent_of_volume": 0.58, "volume_at_300_K_Å3_per_atom": 16.31, "density_at_300_K_g_per_cm3": 8.95, "static_bulk_modulus_GPa": 63, "bulk_modulus_at_0_K_GPa": 61, "bulk_modulus_at_300_K_GPa": 58, "heat_capacity_at_constant_pressure_at_300_K_J_per_K_mol_atoms": 21.3, "specific_heat_at_300_K_J_per_g_K": 0.242, "calculated_wavevectors": [{"at": "H", "modes_as_cm-1_and_gruneisen_parameter": [[25, 8.9], [25, 8.9], [25, 8.9], [43, 2.2], [43, 2.2], [43, 2.2], [49, 0.9], [49, 0.9], [57, 2.3], [57, 2.3], [57, 2.3], [67, 0.7], [67, 0.7], [67, 0.7], [83, 1.5], [83, 1.5], [83, 1.5], [91, 1.6], [91, 1.6], [94, 1.8], [98, 2.2], [98, 2.2], [98, 2.2], [104, 0.7], [104, 0.7], [104, 0.7], [111, 0.0], [115, 1.2], [115, 1.2], [115, 1.2], [117, 1.1], [117, 1.1], [122, 1.8], [122, 1.8], [122, 1.8], [127, 0.6], [127, 0.6], [127, 0.6], [135, 2.3], [135, 2.3], [135, 2.3], [142, 1.0], [181, -0.4], [192, 1.56], [192, 1.56], [192, 1.56], [200, 1.28], [200, 1.28], [200, 1.28], [216, 1.42], [216, 1.42], [261, 0.39], [261, 0.39], [261, 0.39], [275, 1.03], [275, 1.03], [276, 1.08], [276, 1.08], [276, 1.08], [307, 0.75], [307, 0.75], [307, 0.75], [337, 0.64], [337, 0.64], [337, 0.64], [344, 0.8], [345, 0.61], [345, 0.61], [345, 0.61], [346, 1.06], [346, 1.06], [386, 0.63], [386, 0.63], [386, 0.63], [392, 0.78], [444, 0.76], [444, 0.76], [444, 0.76], [474, 0.48], [474, 0.48], [474, 0.48], [493, 0.79], [493, 0.79], [545, 0.21], [545, 0.21], [545, 0.21], [553, 0.17], [553, 0.17], [553, 0.17], [607, 0.16], [607, 0.16], [607, 0.16], [609, 0.22], [609, 0.22], [651, 0.03], [672, 0.58], [672, 0.58], [672, 0.58], [707, 0.56]]}]}, "measured": ["Measured: bulk modulus 63.3 GPa.", "Measured: bulk modulus 63 GPa (powder, synchrotron X-ray diffraction under pressure).", "Measured: density 9230 kg/m³ (cubic, single crystal).", "Measured: density 9.232 g/cm³.", "Measured: density 9.2 g/cm³ (cubic, single crystal).", "Measured: linear thermal expansion coefficient 16.8 10⁻⁶/K (295 K).", "Measured: linear thermal expansion coefficient 16.8 10⁻⁶/K (cubic).", "Measured: volume 15.82 Å³/atom (diffraction)."], "structure": {"cell": {"a": 10.191}, "sites": [["Bi", "24f", 0.0165, 0.1762, 0.6813], ["Ge", "2a", 0, 0, 0], ["O", "8c", 0.1004, 0.1004, 0.1004], ["O", "8c", 0.3049, 0.3049, 0.3049], ["O", "24f", 0.0127, 0.3663, 0.2514]], "relaxed_in": "r²SCAN", "starting_structure": "a measured one from the Crystallography Open Database"}, "ground_state": {"method": "r²SCAN", "program": "dft", "energy_above_hull_meV_per_atom": 0, "magnetic_order": "none"}, "notes_on_the_results": {"notes": ["The wavevectors were chosen by the learned potentials PET-OMAD and PET-MAD, which give 14.4 and 16.8 × 10⁻⁶/K for the mean coefficient at 300 K, on structures that the potentials relaxed and DFT didn't. To judge by them, this set may miss the mean coefficient by 0.7 × 10⁻⁶/K.", "By 1300 K its mean length has changed by over 1.7%, beyond which this first-order theory isn't trusted. At face value, and if the crystal stays solid, its mean coefficient is 17.2 × 10⁻⁶/K at 1300 K, which isn't counted as a result.", "The full quasi-harmonic approximation, which lets the crystal soften as it swells, gives 18.6 × 10⁻⁶/K, which differs by over 15%, and so isn't counted as a result. In our test on alkali halides it was 30 to 60% above measurement in PBEsol, and 10 to 25% in r²SCAN, while the first-order value was within 10% in both. Here the full approximation takes each frequency as a straight line in the strain. In our test on seven cubic crystals, a fifth to a third of its rise over the first-order value came from that simplification.", "Modes with a negative Grüneisen parameter cancel under 1% of what the rest adds to the mean coefficient.", "In DFT the crystal has no imaginary mode at the wavevectors that were calculated for these numbers, near the volume that zero-point motion gives it. It is stable throughout the zone in the learned potentials PET-OMAD, PET-MAD and PET-OMat, on structures that the potentials relaxed and DFT didn't.", "A separate calculation of its harmonic spectrum, by frozen waves, found no imaginary mode at its own wavevectors.", "The remaining notes are on the crystal's structure and ground state.", "The ground state's band edges weren't searched for again with spin–orbit coupling, so its gap with that may be too wide.", "Without spin–orbit coupling, a wide gap in r²SCAN of an oxide of Bi is typically within about 10% of the measured edge of absorption."]}, "run_times": {"this_property": ["The learned potential PET-OMAD, relaxation, and quasi-harmonic phonons in supercells (33-atom unit cell): 96 s on 16 vCPUs (AMD EPYC).", "The learned potential PET-MAD, relaxation, and quasi-harmonic phonons in supercells (33-atom unit cell): 2.3 min on 16 vCPUs (AMD EPYC).", "The learned potential PET-OMat, relaxation, and quasi-harmonic phonons in supercells (33-atom unit cell): 94 s on 16 vCPUs (AMD EPYC).", "r²SCAN single point, 22 runs (33 atoms, 4×4×4 k-mesh): 24 to 42 s each on 4 vCPUs (AMD EPYC), summing to 13 min.", "r²SCAN single point, 18 runs (66 atoms, 16 k-points): 58 to 87 s each on 16 vCPUs (AMD EPYC), summing to 21 min.", "Together these used 8.0 vCPU-hours."]}}